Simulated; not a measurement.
{"formula": "Y2Ti2O7", "space_group": "Fd-3m", "property": "the electronic and static permittivities, Born charges and optical vibrations at Γ", "method": {"name": "the dielectric response, starting from the crystal as relaxed in PBE", "program": "our DFT code", "run_in": "PBE", "as_run": ["Our DFT code calculated the response to a field and the vibrations at Γ by perturbation theory in PBE, for the relaxed crystal."], "by_quantity": ["birefringence: PBE, of the electrons alone, at long wavelengths; in size", "refractive index: PBE, of the electrons alone, at long wavelengths"], "in_general": "Perturbation theory gives the electronic permittivity and, except in most magnets, the Born charges. Where it can't take the ground state's functional, another stands in. Harmonic vibrations give the ions' part. Against measurements, r²SCAN's electronic permittivity was typically 5% off (HSE06's 2%), at worst 31% high or 66% low, and the top frequency 3%. Across 120 crystals, r²SCAN's static permittivity was typically 4% off below 20, and 21% above. Our DFT code gives the electrons' response and force constants. A repeat uses VASP. Our own scripts take slopes where runs give only forces or Berry phases, impose symmetry and sum rules, find the modes, and apply Gonze and Lee's formulas."}, "notes": ["Our DFT code calculated the response to a field and the vibrations at Γ by perturbation theory in PBE, for the relaxed crystal."], "caution": "Some of these results are doubtful; see the notes after them.", "structure": {"origin_choice": 2, "cell": {"a": 10.157}, "sites": [["Y", "16c", 0, 0, 0], ["Ti", "16d", 0.5, 0.5, 0.5], ["O", "8a", 0.125, 0.125, 0.125], ["O", "48f", 0.4203, 0.125, 0.125]], "relaxed_in": "PBE", "starting_structure": "a measured one from the Crystallography Open Database"}, "values": {"electronic_permittivity": 5.94, "static_permittivity": null, "refractive_index": 2.436, "birefringence": 0, "lowest_optical_vibration_at_Γ_in_cm⁻¹": -64, "highest_vibration_at_Γ_without_the_longitudinal_shift_in_cm⁻¹": 750, "highest_vibration_at_Γ_with_the_longitudinal_shift_in_cm⁻¹": 750}, "notes_on_the_results": {"notes": ["Electronic permittivity ε∞, with the ions held: 5.94. Well below the gap and above the vibrations, the mean gives a refractive index of 2.436.", "Born charges in e, as means over directions: Y +3.95, Ti +6.63, O1 −2.69, O2 −3.08 (principal values −4.93, −2.45 and −1.85).", "The static permittivity is too unsure to count as a result. A vibration at Γ is imaginary, at 64i cm⁻¹, so in PBE the crystal would distort, unless zero-point motion or heat holds it. The ions' response holds only at a minimum. Moving the atoms along the vibration at 64i cm⁻¹ would lower the space group to I4_1md, R3m or Ima2, or further, depending on how its components are combined. From the electrons and the real vibrations alone, the static permittivity would be 85.7.", "Optical vibrations at Γ, without the longitudinal shift, run from 64i to 750 cm⁻¹, and number 63. Other imaginary ones lie at 62i and 6i cm⁻¹. The lowest one's kinetic energy is 77% Ti and 15% O, and the highest one's 100% O. With the field that a long polar wave brings, the polar vibrations reach 696 cm⁻¹ at most, so the highest frequency is still the 750 of one that isn't polar.", "By site, the lowest vibration's kinetic energy is 77% Ti and 14% O2."], "on_the_method": {"caveats": ["The static permittivity is too unsure to count as a result. A vibration at Γ is imaginary, at 64i cm⁻¹, so in PBE the crystal would distort, unless zero-point motion or heat holds it.", "Other imaginary ones lie at 62i and 6i cm⁻¹."]}}, "run_times": {"this_calculation": ["Our DFT code, PBE DFPT Γ-point phonons, permittivity and Born charges with their ground state (22 atoms, 4×4×4 k-mesh, 6×6×6 k-mesh for the field's response in a reduced basis): 69 s on 16 vCPUs (AMD EPYC)."]}}